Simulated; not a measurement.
{"formula": "Ca2InN", "space_group": "Cmcm", "property": "plasma frequency and Fermi velocity", "method": {"name": "r²SCAN", "program": "The DFT code and BoltzTraP2 26.3.1", "known_error": "In our tests on 28 metals, its plasma frequencies missed the measured ones by 13% in the median and were mostly too high, most of all in the magnets Fe and FeSn, at 1.7 and 2.6 times the measured."}, "notes": ["BoltzTraP2 interpolated the bands from 600 irreducible k-points. The sums over the Fermi surface are at 300 K, without spin–orbit coupling. The plasma frequency is Drude's, unscreened. All electrons are taken to have one mean free path λ, which isn't calculated. Correlations that make electrons heavier are left out."], "structure": {"cell": {"a": 3.485, "b": 20.296, "c": 4.971}, "sites": [["Ca", "4c", 0, 0.1216, 0.25], ["Ca", "4c", 0, 0.281, 0.25], ["In", "4c", 0, 0.4618, 0.25], ["N", "4c", 0, 0.6995, 0.25]], "relaxed_in": "r²SCAN", "starting_structure": "a measured one from the Crystallography Open Database"}, "values": {"plasma_frequency_eV": 2.77, "rms_fermi_velocity_1e5_m_per_s": 4.63, "resistivity_times_mean_free_path_1e-16_ohm_m2": 33.3, "lowest_plasma_frequency_eV": 0.54, "highest_plasma_frequency_eV": 3.89, "resistivity_times_mean_free_path_along_best_axis_1e-16_ohm_m2": 17.2, "resistivity_times_mean_free_path_along_worst_axis_1e-16_ohm_m2": 488}, "ground_state": {"method": "r²SCAN", "program": "dft", "energy_above_hull_meV_per_atom": 0, "magnetic_order": "none"}, "notes_on_the_results": {"notes": ["The plasma frequency is 3.89 eV along a, 2.76 along c and 0.54 along b, with a root mean square of 2.77.", "The resistivity times λ is 17.2 × 10⁻¹⁶ Ω m² along a, 33.3 along c and 488 along b, with a harmonic mean of 33.3."]}, "run_times": {"this_property": ["r²SCAN single point with band energies (8 atoms, 336 k-points, bands at 96 k-points): 20 s on 4 vCPUs (AMD EPYC).", "r²SCAN single point with band energies, 4 runs (8 atoms, 336 k-points): from 6 s (bands at 239 k-points) to 23 s (bands at 600 k-points) on 16 vCPUs, summing to 53 s.", "BoltzTraP2, band interpolation and Boltzmann transport, 3 runs (8 atoms, 4 bands): from 4 s (96 irreducible k-points) to 5 s (600 irreducible k-points) on 4 vCPUs (AMD EPYC), summing to 13 s.", "Together these used 16 vCPU-minutes."]}}